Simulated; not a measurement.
{"formula": "CsNiF3", "space_group": "R-3m", "property": "band gap and magnetic moments under pressure", "method": {"name": "r²SCAN+U (U = 2.4 eV on Ni), from cells of slightly less and more volume with the shape and atoms relaxed, at 0 K", "program": "dft", "known_error": "In our tests of r²SCAN on nine mostly stiff crystals without moments, the gap's dE/d ln V was on average 1.0 eV from the measured one and its dE/dP 7 meV per GPa, though a soft crystal's error per GPa can be many times that, and those tests say nothing of a magnet's slopes."}, "notes": ["The remaining notes are on the crystal's structure and ground state.", "In our tests on five chlorides and bromides, the gap in r²SCAN with a U was up to 1.5 eV too narrow. We have tested no fluoride, whose gap may be several eV too narrow.", "r²SCAN+U can choose the wrong magnetic order, or give one to a crystal that really has none."], "structure": {"cell": {"a": 6.149, "c": 22.292}, "sites": [["Cs", "3a", 0, 0, 0], ["Cs", "6c", 0, 0, 0.2147], ["Ni", "3b", 0, 0, 0.5], ["Ni", "6c", 0, 0, 0.3793], ["F", "9e", 0.5, 0, 0], ["F", "18h", 0.1421, 0.8579, 0.5595]], "relaxed_in": "r²SCAN+U (U = 2.4 eV on Ni)", "starting_structure": "a calculated one from the Materials Project"}, "values": {"gap_slope_with_pressure_meV_per_GPa": 29.3, "gap_slope_with_log_volume_eV": -1.45, "least_direct_gap_slope_with_log_volume_eV": -1.72, "log_moment_slope_with_log_volume": 0.02, "hydrostatic_bulk_modulus_GPa": 49.5}, "ground_state": {"method": "r²SCAN+U", "program": "dft", "energy_above_hull_meV_per_atom": 0, "band_gap_eV": 4.97, "magnetic_order": "antiferromagnetic"}, "notes_on_the_results": {"notes": ["With 2% less and more volume (steps of 0.02 in ln V), and the shape and atoms relaxed, in the same magnetic order, the pressure changes by +1.04 and −0.94 GPa, which is a bulk modulus of 49.5 GPa. Each 1% of volume changes a by 0.38% and c by 0.24%.", "The r²SCAN+U gap changes by +28 meV when squeezed and by −30 meV when stretched, so dE/d ln V is −1.45 eV and dE/dP is 29.3 meV per GPa.", "The least direct gap changes by +34 meV when squeezed and by −34 meV when stretched, so its dE/d ln V is −1.72 eV and its dE/dP is 34.7 meV per GPa.", "The integral of the spin density's size, which is 0.40 μB per atom, changes by −0.03% when squeezed and by +0.03% when stretched, so d ln m/d ln V is 0.02."]}, "run_times": {"this_property": ["r²SCAN+U relaxation in a fixed cell, 5 runs (30 atoms, 100 k-points, spin-polarised): from 30 s (2 steps) to 47 s (4 steps) on 16 vCPUs (AMD EPYC), summing to 3.2 min.", "r²SCAN+U single point with band energies, 3 runs (30 atoms, 100 k-points, bands at 26 k-points, spin-polarised): 23 to 46 s each on 16 vCPUs (AMD EPYC), summing to 93 s.", "Together these used 77 vCPU-minutes."]}}